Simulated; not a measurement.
{"formula": "DyNi4B", "space_group": "P6/mmm", "property": "plasma frequency and Fermi velocity", "method": {"name": "r²SCAN", "program": "Our DFT code and BoltzTraP2 26.3.1", "known_error": "In our tests on 28 metals, its plasma frequencies missed the measured ones by 13% in the median and were mostly too high, most of all in the magnets Fe and FeSn, at 1.7 and 2.6 times the measured."}, "notes": ["BoltzTraP2 interpolated the bands from 320 irreducible k-points. The sums over the Fermi surface are at 300 K, without spin–orbit coupling. The plasma frequency is Drude's, unscreened. All electrons are taken to have one mean free path λ, which isn't calculated. Correlations that make electrons heavier are left out.", "The remaining notes are on the crystal's structure and ground state.", "Dy is calculated as trivalent, with its 4f electrons held in the core, so their moment and levels are left out. Its PAW file is pslibrary's, regenerated with an added f projector that was set by agreement with VASP."], "values": {"plasma_frequency_eV": 3.62, "rms_fermi_velocity_1e5_m_per_s": 4.13, "resistivity_times_mean_free_path_1e-16_ohm_m2": 16.2, "lowest_plasma_frequency_eV": 2.77, "highest_plasma_frequency_eV": 4.89, "resistivity_times_mean_free_path_along_best_axis_1e-16_ohm_m2": 9.26, "resistivity_times_mean_free_path_along_worst_axis_1e-16_ohm_m2": 26.0}, "structure": {"cell": {"a": 4.93, "c": 6.88}, "sites": [["Dy", "1a", 0, 0, 0], ["Dy", "1b", 0, 0, 0.5], ["Ni", "2c", "1/3", "2/3", 0], ["Ni", "6i", 0.5, 0, 0.2915], ["B", "2d", "1/3", "2/3", 0.5]], "relaxed_in": "r²SCAN", "starting_structure": "a calculated one from the Materials Project"}, "ground_state": {"method": "r²SCAN", "program": "our DFT code", "energy_above_hull_meV_per_atom": 0, "magnetic_order_without_4f_moments": "none"}, "notes_on_the_results": {"notes": ["The plasma frequency is 2.77 eV in the ab plane and 4.89 along c, with a root mean square of 3.62. On their own k-mesh, these sums have 0.35 states per eV and atom at the Fermi level.", "The resistivity times λ is 26.0 × 10⁻¹⁶ Ω m² in the ab plane and 9.26 along c, with a harmonic mean of 16.2."]}, "run_times": {"this_property": ["Our DFT code, r²SCAN single point with band energies (12 atoms, 384 k-points, bands at 56 k-points): 30 s on 4 vCPUs (AMD EPYC).", "Our DFT code, r²SCAN single point with band energies, 4 runs (12 atoms, 384 k-points): from 11 s (bands at 126 k-points) to 15 s (bands at 320 k-points) on 16 vCPUs (AMD EPYC), summing to 53 s.", "BoltzTraP2, band interpolation and Boltzmann transport, 3 runs (12 atoms, 10 bands): from 5 s (56 irreducible k-points) to 5 s (320 irreducible k-points) on 4 vCPUs (AMD EPYC), summing to 15 s.", "Together these used 17 vCPU-minutes."]}}